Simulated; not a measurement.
{"material": "amorphous Al₇₁Mg₂₉ oxide", "nominal_atomic_percent": {"Al": 30.15, "Mg": 12.31, "O": 57.54}, "how_its_cells_were_made": "The learned potential PET-MAD-S 1.6 cooled 6 melts of about 99 atoms (starting temperature 3100 to 3300 K) at 69 to 72 K/ps, with its pressure corrected to DFT's, to 45% of their starting temperature, and then to 300 K in a few ps. VASP, in r²SCAN+rVV10 without spin, then relaxed each glass's atoms and volume at 0 K. Springs kept the hot anions from pairing. So fast a quench leaves more disorder than a real glass has, and the composition may really crystallise or unmix.", "cell": "Number 3 of 6. One cell's values scatter about the glass's.", "atoms_in_the_cell": {"Al": 30, "Mg": 13, "O": 58}, "structure": {"method": "A learned potential's quench, last relaxed in r²SCAN+rVV10 by our DFT code.", "cubic_cell_side_angstrom": 10.399, "positions_angstrom": {"Al": [[0.95, 9.06, 2.03], [3.37, 3.25, 9.65], [10.15, 7.16, 0.11], [0.74, 1.67, 3.28], [5.87, 3.64, 8.09], [2.1, 5.68, 0.87], [1.28, 0.18, 7.66], [3.31, 1.15, 5.45], [8.35, 0.14, 7.13], [5.22, 8.57, 9.93], [5.01, 6.86, 4.95], [4.06, 5.91, 9.16], [6.06, 0.34, 2.06], [7.38, 4.76, 2.43], [1.88, 3.2, 7.44], [9.25, 7.25, 3.11], [0.66, 2.89, 0.36], [9.37, 5.98, 7.32], [3.23, 1.88, 2.26], [6.28, 7.73, 2.27], [7.82, 2.51, 0.12], [0.05, 4.67, 2.87], [6.81, 7.87, 6.88], [2.88, 0.19, 10.28], [2.06, 6.96, 3.8], [3.8, 3.73, 4.6], [1.34, 7.5, 8.33], [3.42, 8.44, 6.56], [7.29, 4.94, 5.36], [8.31, 8.34, 9.01]], "Mg": [[3.64, 9.17, 2.7], [0.41, 4.5, 5.47], [7.42, 5.5, 9.85], [6.64, 2.25, 5.02], [0.53, 9.35, 5.23], [2.64, 5.74, 6.67], [5.78, 9.66, 4.93], [5.54, 1.2, 9.54], [4.38, 5.19, 2.24], [8.58, 3.34, 7.54], [8.72, 9.87, 3.37], [9.91, 0.15, 10.17], [9.92, 1.8, 5.66]], "O": [[10.4, 3.2, 3.84], [3.58, 1.8, 0.41], [4.63, 2.28, 5.24], [4.4, 0.57, 2.58], [1.41, 1.95, 1.69], [0.75, 4.49, 1.26], [0.82, 5.76, 4.0], [9.53, 2.12, 0.06], [8.41, 7.14, 10.36], [6.16, 5.99, 2.07], [3.88, 9.93, 5.6], [6.9, 0.41, 3.63], [6.7, 1.3, 0.77], [5.69, 5.21, 8.87], [7.87, 8.19, 2.65], [3.13, 7.17, 8.0], [5.8, 9.09, 1.21], [8.92, 5.54, 2.79], [3.11, 4.55, 8.15], [3.05, 7.12, 5.28], [7.15, 2.65, 8.89], [1.63, 2.98, 9.3], [1.31, 6.5, 9.94], [10.14, 0.14, 6.82], [5.13, 8.11, 3.63], [6.77, 6.6, 5.41], [0.71, 6.27, 7.15], [6.5, 8.22, 8.75], [8.96, 5.01, 5.9], [3.67, 3.47, 2.85], [10.32, 8.36, 9.2], [0.17, 3.15, 6.93], [4.59, 2.56, 8.56], [8.84, 4.96, 8.62], [4.37, 7.15, 10.35], [2.28, 1.45, 6.9], [1.38, 0.29, 9.37], [8.47, 7.47, 7.44], [2.42, 9.5, 1.18], [7.11, 3.89, 3.92], [0.17, 7.43, 1.8], [2.35, 1.43, 3.97], [4.63, 5.24, 4.44], [10.19, 0.56, 4.21], [3.49, 4.73, 0.27], [2.82, 6.41, 2.3], [6.58, 3.86, 6.53], [7.57, 4.04, 0.88], [9.98, 10.06, 1.68], [1.82, 8.72, 3.58], [8.1, 1.71, 6.33], [2.39, 3.99, 5.73], [4.33, 10.01, 9.43], [5.1, 7.9, 6.43], [7.19, 9.52, 6.28], [1.75, 8.97, 7.05], [9.67, 8.26, 4.41], [8.38, 10.14, 8.87]]}}, "density": {"method": "The volume that VASP's r²SCAN+rVV10 gave after the learned potential's quench.", "known_error": "It was 4% from the measured density (root mean square) in 45 oxide glasses and dense films.", "g_per_cm3": 3.03}, "thermal_conductivity": {"method": "Calculated by the harmonic theory of Allen and Feldman, in r²SCAN+rVV10 without spin, by our plane-wave PAW DFT code. That relaxed the cell's atoms again at its volume, to 0.003 eV/Å, and found its force constants by perturbation theory, at 500 eV and Γ. They were interpolated to 4×4×4 wavevectors, with the long-ranged forces of the Born charges. A mode's diffusivity sums its couplings to the others by the heat flux, and we gave that sum's delta function a Gaussian's standard deviation of 1.4 meV, which is four spacings of the lower half of the modes. The modes have Bose–Einstein statistics, and the structure is frozen at every temperature. Anharmonicity, the long free paths of sound waves, any electrons' heat and a film's interfaces are left out.", "known_error": "It usually reads low, and it failed its check on films. For about 55 bulk oxide glasses at room temperature, it gave a median 0.8 of the measured value, and 0.65 to 1.1 for eight in ten. About a quarter of those were measured as diffusivities, which we multiplied by our own heat capacities. For 19 oxide and nitride films the median was 0.8 too, but that range was 0.5 to 1.6, and it predicted the changes between one laboratory's films no better than assuming none. In–Zn and In–Ga–Zn oxides read 0.45 to 0.75, and no oxide of Hf or Zr could be checked. Other temperatures are nearly unchecked, and the cold values can be much lower still, as Si₃N₄'s was at 100 K.", "cautions": ["Some of these results are doubtful; see the notes after them."], "at_300_k_w_per_m_k": 1.49, "along_x_y_and_z_at_300_k_w_per_m_k": [1.52, 1.58, 1.35], "by_temperature_w_per_m_k": {"100 K": 0.586, "150 K": 0.924, "200 K": 1.17, "250 K": 1.36, "300 K": 1.49, "400 K": 1.65, "500 K": 1.75, "600 K": 1.8}, "notes_on_the_results": {"cautions": ["In this cell, halving or doubling the Gaussian changes the value at 100 K by 10%."]}}, "dielectric_response": {"method": "Perturbation theory in r²SCAN+rVV10 by our DFT code, on a shifted 2×2×2 mesh, with the ions' part from the harmonic modes at Γ. One soft mode can dominate that part in a cell.", "known_error": "These weren't themselves checked against measurements. In 356 oxide cells both constants were a median 2% above those of a method in VASP, whose static constant erred by about 25% against measured oxides. That one was 1.6 to 1.8 times too high for five of nine films with much La or Zr, and only 0.4 to 0.6 of the four highest measured constants, those of Nb₂O₅, SrTa₂O₆, LaLuO₃ and a bismuth borate.", "electronic_dielectric_constant": 2.78, "static_dielectric_constant": 9.17, "mean_born_charges_e": {"Al": 2.66, "Mg": 2.0, "O": -1.82}}, "run_times": ["r²SCAN+rVV10 relaxation, perturbation theory with a field and Allen–Feldman sums in our DFT code (101 atoms): 390 s on 16 vCPUs (AMD EPYC)."]}